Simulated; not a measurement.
{"material": "amorphous Hf₈₁Ba₁₉ oxide", "nominal_atomic_percent": {"Ba": 6.76, "Hf": 28.83, "O": 64.41}, "how_its_cells_were_made": "The learned potential PET-MAD-S 1.6 cooled 6 melts of about 101 atoms (starting temperature 4100 to 4500 K) at 90 to 99 K/ps, with its pressure corrected to DFT's, to 45% of their starting temperature, and then to 300 K in a few ps. VASP, in r²SCAN+rVV10 without spin, then relaxed each glass's atoms and volume at 0 K. Springs kept the hot anions from pairing. So fast a quench leaves more disorder than a real glass has, and the composition may really crystallise or unmix.", "cell": "Number 4 of 6. One cell's values scatter about the glass's.", "atoms_in_the_cell": {"Ba": 6, "Hf": 29, "O": 64}, "structure": {"method": "A learned potential's quench, last relaxed in r²SCAN+rVV10 by our DFT code.", "cubic_cell_side_angstrom": 11.041, "positions_angstrom": {"Ba": [[9.77, 2.68, 7.95], [6.71, 0.48, 7.76], [9.12, 2.76, 3.99], [1.77, 2.99, 10.19], [5.78, 2.94, 0.63], [3.35, 9.64, 6.85]], "Hf": [[6.17, 8.66, 4.94], [2.32, 0.67, 2.08], [3.46, 6.36, 1.23], [6.63, 5.91, 2.66], [4.35, 10.93, 10.65], [5.27, 0.8, 4.18], [3.65, 4.95, 8.02], [3.0, 2.65, 5.92], [0.42, 5.24, 2.21], [8.9, 6.08, 5.16], [0.36, 6.61, 10.06], [7.49, 10.6, 1.65], [9.25, 9.32, 10.07], [10.13, 1.33, 1.12], [7.68, 7.89, 7.61], [4.76, 9.15, 2.33], [9.27, 4.29, 0.05], [3.32, 7.61, 9.34], [9.04, 9.9, 4.88], [1.25, 9.75, 10.43], [3.65, 5.85, 4.5], [6.78, 4.75, 8.37], [6.11, 3.54, 5.5], [0.91, 0.58, 4.82], [10.97, 8.49, 7.29], [6.24, 7.97, 10.61], [9.68, 8.04, 2.11], [1.34, 8.32, 4.03], [0.65, 4.89, 5.47]], "O": [[5.35, 4.9, 6.83], [2.64, 7.49, 5.26], [7.32, 3.07, 7.07], [6.72, 9.16, 3.01], [4.52, 6.59, 10.58], [1.68, 10.2, 3.47], [8.91, 10.96, 0.09], [5.67, 1.05, 9.9], [4.95, 1.7, 6.05], [10.84, 10.17, 9.1], [3.25, 10.05, 1.24], [8.12, 8.42, 0.63], [1.41, 8.22, 8.67], [1.96, 5.04, 0.92], [0.83, 0.3, 0.55], [10.62, 4.83, 9.63], [10.34, 5.2, 3.91], [8.26, 1.47, 1.9], [5.46, 6.89, 4.33], [8.39, 6.83, 3.07], [5.62, 7.39, 1.53], [5.07, 4.28, 9.33], [4.74, 9.03, 9.56], [4.55, 9.81, 4.34], [10.73, 8.59, 0.25], [10.12, 2.4, 10.53], [1.01, 2.83, 5.27], [2.14, 5.69, 9.27], [9.16, 9.39, 7.01], [10.0, 0.56, 5.29], [8.02, 7.97, 5.41], [3.4, 1.56, 0.61], [10.18, 6.09, 0.74], [1.85, 5.28, 3.71], [4.6, 5.18, 2.43], [6.56, 2.29, 3.99], [10.27, 8.42, 4.14], [5.86, 9.77, 0.56], [2.56, 4.93, 6.19], [9.17, 10.05, 2.71], [10.36, 3.54, 1.68], [7.34, 4.87, 4.43], [7.13, 10.66, 5.06], [7.94, 5.98, 6.99], [2.87, 3.04, 7.86], [0.81, 9.6, 5.84], [5.6, 0.37, 2.26], [0.55, 7.28, 2.44], [2.27, 0.77, 6.21], [10.89, 6.8, 6.18], [7.44, 9.2, 9.22], [3.3, 1.37, 3.74], [3.25, 7.69, 2.74], [4.25, 3.88, 4.72], [7.55, 4.82, 1.28], [6.03, 8.83, 6.93], [3.91, 6.94, 7.66], [9.86, 7.55, 8.9], [7.93, 3.78, 9.7], [9.88, 4.37, 6.15], [2.09, 7.74, 0.01], [0.48, 1.39, 2.85], [2.74, 10.64, 9.46], [6.91, 6.68, 9.18]]}}, "density": {"method": "The volume that VASP's r²SCAN+rVV10 gave after the learned potential's quench.", "known_error": "It was 4% from the measured density (root mean square) in 45 oxide glasses and dense films.", "g_per_cm3": 8.67}, "thermal_conductivity": {"method": "Calculated by the harmonic theory of Allen and Feldman, in r²SCAN+rVV10 without spin, by our plane-wave PAW DFT code. That relaxed the cell's atoms again at its volume, to 0.003 eV/Å, and found its force constants by perturbation theory, at 500 eV and Γ. They were interpolated to 4×4×4 wavevectors, with the long-ranged forces of the Born charges. A mode's diffusivity sums its couplings to the others by the heat flux, and we gave that sum's delta function a Gaussian's standard deviation of 1.1 meV, which is four spacings of the lower half of the modes. The modes have Bose–Einstein statistics, and the structure is frozen at every temperature. Anharmonicity, the long free paths of sound waves, any electrons' heat and a film's interfaces are left out.", "known_error": "It usually reads low, and it failed its check on films. For about 55 bulk oxide glasses at room temperature, it gave a median 0.8 of the measured value, and 0.65 to 1.1 for eight in ten. About a quarter of those were measured as diffusivities, which we multiplied by our own heat capacities. For 19 oxide and nitride films the median was 0.8 too, but that range was 0.5 to 1.6, and it predicted the changes between one laboratory's films no better than assuming none. In–Zn and In–Ga–Zn oxides read 0.45 to 0.75, and no oxide of Hf or Zr could be checked. Other temperatures are nearly unchecked, and the cold values can be much lower still, as Si₃N₄'s was at 100 K.", "at_300_k_w_per_m_k": 0.706, "along_x_y_and_z_at_300_k_w_per_m_k": [0.804, 0.62, 0.693], "by_temperature_w_per_m_k": {"100 K": 0.363, "150 K": 0.489, "200 K": 0.585, "250 K": 0.656, "300 K": 0.706, "400 K": 0.768, "500 K": 0.802, "600 K": 0.822}}, "dielectric_response": {"method": "Perturbation theory in r²SCAN+rVV10 by our DFT code, on a shifted 2×2×2 mesh, with the ions' part from the harmonic modes at Γ. One soft mode can dominate that part in a cell.", "known_error": "These weren't themselves checked against measurements. In 356 oxide cells both constants were a median 2% above those of a method in VASP, whose static constant erred by about 25% against measured oxides. That one was 1.6 to 1.8 times too high for five of nine films with much La or Zr, and only 0.4 to 0.6 of the four highest measured constants, those of Nb₂O₅, SrTa₂O₆, LaLuO₃ and a bismuth borate.", "electronic_dielectric_constant": 4.15, "static_dielectric_constant": 19.1, "mean_born_charges_e": {"Ba": 2.92, "Hf": 4.81, "O": -2.45}}, "run_times": ["r²SCAN+rVV10 relaxation, perturbation theory with a field and Allen–Feldman sums in our DFT code (99 atoms): 1,042 s on 16 vCPUs (AMD EPYC)."]}